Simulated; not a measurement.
{"formula": "CuCdAlTe3", "space_group": "Cm", "property": "surface energy and band edges", "of": {"face": "(0 0 1)", "terminations": ["Te, with Cd at 0.54 Å beneath it as cut", "Cu, with Te at 0.67 Å beneath it as cut"]}, "method": {"name": "r²SCAN+rVV10 on a slab", "program": "dft"}, "notes": ["The cut breaks 6.4 Cu–Te (2.55 Å) and 3.2 Cd–Te (2.85 Å) bonds per nm², for the two new faces together.", "The slab's two sides differ, so its energy and stress are their means, and any pair of numbers is in the order of the terminations.", "The slab is bare and stoichiometric. A learned potential (PET-OMat) chose its cut.", "The values leave out spin–orbit coupling.", "The remaining notes are on the crystal's structure and ground state.", "r²SCAN+rVV10 puts Cu's and Ag's filled d levels too high, so such a compound's gap is typically 0.6 to 1.1 eV too narrow, and can close."], "caution": "Some of these results are doubtful; see the notes after them.", "values": {"mean_surface_energy_J_per_m2": null, "ionisation_energy_eV": null, "electron_affinity_eV": null}, "structure": {"cell": {"a": 14.451, "b": 4.342, "c": 6.21, "beta": 115.33}, "sites": [["Cu", "2a", 0, 0, 0], ["Cd", "2a", 0.3326, 0, 0.3168], ["Al", "2a", 0.6598, 0, 0.6341], ["Te", "2a", 0.1513, 0, 0.8802], ["Te", "2a", 0.5046, 0, 0.2199], ["Te", "2a", 0.8347, 0, 0.606]], "relaxed_in": "r²SCAN+rVV10", "starting_structure": "a calculated one, made by putting other elements into a structure from the Materials Project or the Crystallography Open Database and relaxing it with the learned potential PET-OMat", "slab": {"atoms": 24, "thickness_A": 22.5, "surface_cell": {"a": 4.34, "b": 7.54, "gamma": 73.3}}}, "ground_state": {"method": "r²SCAN+rVV10", "program": "dft", "energy_above_hull_meV_per_atom": 16, "magnetic_order": "none"}, "notes_on_the_results": {"notes": ["As cut, the slab has an electric field inside, from a polar cut or from charge that passes between its sides, and it wasn't relaxed. Another termination of this face needn't have one. Such a field tilts a slab's levels, and makes its energy depend on its thickness. So its figures are unreliable, and none is given as a value."], "on_the_method": {"known_error": "None applies, since it gives no value."}}, "run_times": {"this_property": ["The learned potential PET-OMat, first guess at the structure, which DFT may not use (6 atoms): 8 s on 4 vCPUs (Intel Xeon).", "The learned potential PET-OMat, screening and relaxations of candidate slabs, 5 runs (at most 128 atoms): from 33 s (1 face) to 3.1 min (14 faces) on 16 vCPUs, summing to 6.8 min.", "r²SCAN+rVV10 relaxation in a fixed cell (30 atoms, 8 k-points, cell with vacuum, 5 steps): 5 s on one H100 GPU.", "r²SCAN+rVV10 relaxation in a fixed cell (48 atoms, 8 k-points, cell with vacuum, 6 steps): 1.8 min on 16 vCPUs (AMD EPYC).", "r²SCAN+rVV10 single point, 20 runs: from 15 s (12 atoms, 96 k-points) to 3.9 min (48 atoms, 56 k-points, cell with vacuum) on 16 vCPUs (AMD EPYC), summing to 28 min.", "r²SCAN+rVV10 single point, 4 runs (6 atoms): from 26 s (168 k-points) to 33 s (210 k-points) on 4 vCPUs, summing to 2.0 min.", "r²SCAN+rVV10 single point with band energies (48 atoms, 15 k-points, bands at 17 k-points, cell with vacuum): 2.8 min on 16 vCPUs (AMD EPYC).", "r²SCAN+rVV10 single point with band energies, 2 runs (6 atoms, bands at 1 k-point): 10 s (72 k-points) and 15 s (135 k-points) on 4 vCPUs (AMD EPYC).", "HSE06 single point with band energies (6 atoms, 72 k-points, bands at 2 k-points): 18 s on 16 vCPUs (AMD EPYC).", "HSE06 single point (30 atoms, 6 k-points, cell with vacuum): 17 min on 16 vCPUs (AMD EPYC).", "Together these used 15 vCPU-hours and 5 s of an H100.", "These runs were for 7 cuts of its faces together."]}}